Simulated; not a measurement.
{"formula": "LaP", "space_group": "Fm-3m", "property": "Raman spectrum", "method": {"name": "harmonic modes at Γ, from force constants by displacements in r²SCAN+rVV10", "program": "The DFT code, with our own scripts for the modes and their symmetries", "known_error": "In our tests on 8 metals, half of 23 measured Raman lines were met within 2.1%, but three were 13 to 15% off."}, "notes": ["The k-points can move a metal's low modes far: in our tests a denser mesh raised one by half in one metal, and made a large imaginary one real in another."], "caution": "The crystal's structure or ground state is in some doubt; see the notes after the results.", "structure": {"cell": {"a": 6.05}, "sites": [["La", "4a", 0, 0, 0], ["P", "4b", 0.5, 0.5, 0.5]], "relaxed_in": "r²SCAN+rVV10", "starting_structure": "a measured one from the Crystallography Open Database"}, "values": {"lines_allowed_by_symmetry": 0, "strongest_line_cm-1": null, "strongest_line_percent_of_area": null, "strongest_line_efficiency_1e-9_per_cm_per_sr": 0, "total_efficiency_1e-9_per_cm_per_sr": 0, "lines": [], "optical_modes_by_where_symmetry_allows_them": {"infrared": "T1u"}}, "ground_state": {"method": "r²SCAN+rVV10", "program": "dft", "energy_above_hull_meV_per_atom": 0, "magnetic_order": "none"}, "notes_on_the_results": {"notes": ["There is no first-order Raman line. Weaker scattering by pairs of phonons isn't calculated.", "A separate calculation of its harmonic spectrum, by frozen waves, found no imaginary mode at its own wavevectors.", "The remaining notes are on the crystal's structure and ground state.", "The ground state's bands, in r²SCAN+rVV10, touch or overlap only slightly, and that functional can close a real gap."]}, "run_times": {"this_property": ["r²SCAN+rVV10 finite-difference Γ-point phonons with their ground state (2 atoms, 15×15×15 k-mesh): 18 s on 16 vCPUs (AMD EPYC)."]}}